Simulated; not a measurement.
{"formula": "SbAsTeSe2", "space_group": "R3m", "property": "Pockels effect", "method": {"name": "r²SCAN perturbation theory for χ⁽²⁾, the Raman tensors and the Born charges, and r²SCAN+rVV10 finite displacements for the vibrations at Γ, in a clamped cell at 0 K and at low optical frequency", "program": "The DFT code, with our own scripts for combining those by Veithen, Gonze and Ghosez's formula", "known_error": "The error of these figures isn't known, since our tests against measurement counted no such run."}, "notes": ["If spin–orbit coupling, which this response leaves out, makes the real gap narrower than r²SCAN's is without it, the electrons' response is probably larger, and if it closes or inverts the gap these values don't hold.", "The remaining notes are on the crystal's structure and ground state.", "The ground state's two gaps alone don't show whether spin–orbit coupling has inverted the bands.", "Without spin–orbit coupling, a narrow gap in r²SCAN+rVV10 of a compound of Sb, Te, Hg or Tl can be too wide as well as too narrow.", "With spin–orbit coupling a gap in r²SCAN+rVV10 is usually too narrow, unless the bands are inverted, so it needn't be nearer the real one than the gap without."], "caution": "Some of these results are doubtful; see the notes after them.", "structure": {"cell": {"a": 3.994, "c": 29.117}, "sites": [["Sb", "3a", 0, 0, 0], ["As", "3a", 0, 0, 0.2115], ["Te", "3a", 0, 0, 0.8235], ["Se", "3a", 0, 0, 0.3875], ["Se", "3a", 0, 0, 0.6035]], "relaxed_in": "r²SCAN+rVV10", "starting_structure": "a calculated one, made by putting other elements into a structure from the Materials Project or the Crystallography Open Database and relaxing it with the learned potential PET-OMat"}, "values": {"largest_r_pm_per_V": null, "largest_n3r_pm_per_V": null, "largest_n3r_over_the_permittivity_along_the_field_pm_per_V": null}, "ground_state": {"method": "r²SCAN+rVV10", "program": "dft", "energy_above_hull_meV_per_atom": 6, "magnetic_order": "none"}, "notes_on_the_results": {"notes": ["This run failed a check, so its figures are only in these notes, as calculated, and aren't given as values. In r²SCAN+rVV10 the gap is only 0.28 eV, under our limit of 0.3 eV, below which a response of third order may be far off. In r²SCAN+rVV10 the least direct gap is only 0.28 eV, under our limit of 0.7 eV, below which a response of third order depends strongly on the gap, and may not be converged. In r²SCAN+rVV10 the least direct gap is only 0.28 eV, under our limit of 0.3 eV, below which the response to a field may not be converged.", "The electrons' response keeps r²SCAN's own gap, which is about 0.3 eV on its k-mesh, though a mesh can miss the band edges. The cell is clamped, as above its acoustic resonances, so the part that a piezoelectric strain adds is left out.", "r in pm/V, with its electrons' and its ions' parts in brackets, and x along a and z along c: r₂₂ = −17.3 (−3.81, −13.5), r₃₃ = +16.7 (+9.17, +7.49), r₅₁ = −15.9 (−2.39, −13.5), r₁₃ = +0.70 (−1.28, +1.98), and symmetry gives the rest.", "The largest coefficient for any polarisation of the light and direction of the field is 27.2 pm/V, for light polarised at θ = 57° from z and φ = −30° from x, and a field at θ = 78° from z and φ = 150° from x. The clamped permittivity along that field is 226.", "Of that coefficient, taken as positive, the electrons give +5.13 pm/V and the ions +22.1. The ions' largest parts come from the vibrations at 68 cm⁻¹ (+13.9 pm/V, with its kinetic energy 42% on Sb, 33% on Se and 16% on As) and 49 cm⁻¹ (+6.03 pm/V, with 36% on As, 23% on Sb, 21% on Te and 21% on Se).", "The electrons' refractive index n at low frequency is 5.892 for light polarised across c and 4.310 along it. A field E changes the refractive index n by −n³rE/2.", "The product n³r reaches 4556 pm/V, for light polarised at θ = 73° from z and φ = −30° from x, and a field at θ = 85° from z and φ = 150° from x. There n is 5.679 and r is 24.9 pm/V, of which the electrons give +4.78 pm/V and the ions +20.1. The ions' largest parts come from the vibrations at 68 cm⁻¹ (+12.5 pm/V, with its kinetic energy 42% on Sb, 33% on Se and 16% on As) and 49 cm⁻¹ (+6.14 pm/V, with 36% on As, 23% on Sb, 21% on Te and 21% on Se).", "The ratio of n³r to the clamped permittivity along the field reaches 56.9 pm/V, for light polarised along c and a field along c. There n is 4.310, the clamped permittivity is 23.5, and r is 16.7 pm/V, of which the electrons give +9.17 pm/V and the ions +7.49. The ions' largest parts come from the vibrations at 82 cm⁻¹ (+4.78 pm/V, with its kinetic energy 39% on Te, 25% on Se, 21% on Sb and 15% on As) and 190 cm⁻¹ (+2.15 pm/V, with 36% on Se, 34% on Sb, 20% on As and 10% on Te)."]}, "run_times": {"this_property": ["r²SCAN DFPT Raman tensors and χ⁽²⁾ with their ground state (5 atoms, 6×6×6 k-mesh, 18×18×18 k-mesh for the density and further k-points of its own for the field's response): 11 min on 16 vCPUs (AMD EPYC).", "r²SCAN+rVV10 finite-difference Γ-point phonons with their ground state (5 atoms, 392 k-points): 38 s on 16 vCPUs (AMD EPYC).", "r²SCAN DFPT permittivity and Born charges with their ground state (5 atoms, 392 k-points, further k-points of its own for the field's response): 62 s on 16 vCPUs (AMD EPYC).", "Together these used 3.5 vCPU-hours."]}}